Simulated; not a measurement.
{"material": "amorphous Sn₇₇Zr₂₃ oxide", "nominal_atomic_percent": {"O": 66.67, "Sn": 25.67, "Zr": 7.67}, "how_its_cells_were_made": "The learned potential PET-MAD-S 1.6 cooled 6 melts of about 102 atoms (starting temperature 3400 to 3700 K) at 75 to 230 K/ps, with its pressure corrected to DFT's, to 45% of their starting temperature, and then to 300 K in a few ps. VASP, in r²SCAN+rVV10 without spin, then relaxed each glass's atoms and volume at 0 K. Springs kept the hot anions from pairing. So fast a quench leaves more disorder than a real glass has, and the composition may really crystallise or unmix.", "cell": "Number 6 of 6. One cell's values scatter about the glass's.", "atoms_in_the_cell": {"O": 68, "Sn": 26, "Zr": 8}, "structure": {"method": "A learned potential's quench, last relaxed in r²SCAN+rVV10 by our DFT code.", "cubic_cell_side_angstrom": 10.898, "positions_angstrom": {"O": [[5.7, 9.87, 10.81], [7.4, 8.72, 1.38], [1.72, 3.42, 6.84], [0.52, 6.84, 8.69], [5.74, 4.59, 5.21], [1.08, 8.41, 5.01], [9.24, 8.41, 5.72], [4.6, 3.78, 8.12], [5.9, 3.59, 2.56], [5.68, 4.12, 10.56], [6.45, 7.09, 10.62], [3.55, 8.42, 5.55], [10.89, 5.0, 3.61], [2.82, 1.73, 9.34], [1.96, 1.36, 1.21], [10.7, 3.88, 9.03], [0.45, 8.74, 0.35], [4.12, 7.82, 3.02], [6.65, 8.84, 4.03], [7.29, 4.44, 8.56], [2.06, 10.34, 10.17], [2.78, 9.24, 7.93], [5.36, 9.18, 8.51], [8.33, 4.4, 3.65], [7.87, 10.79, 6.54], [2.24, 4.42, 9.32], [6.6, 1.45, 4.28], [7.88, 8.45, 7.85], [3.64, 8.59, 10.66], [5.36, 6.22, 8.4], [0.57, 4.18, 0.83], [4.18, 6.19, 0.7], [1.12, 2.34, 4.29], [8.79, 10.72, 3.76], [9.45, 2.41, 2.18], [9.78, 3.34, 6.12], [1.58, 6.89, 2.68], [7.13, 2.57, 7.13], [5.46, 10.16, 5.88], [9.09, 5.92, 9.15], [5.16, 1.51, 10.54], [3.15, 3.75, 0.69], [9.73, 8.03, 2.96], [2.99, 10.65, 4.46], [4.37, 2.22, 5.71], [3.0, 6.74, 8.66], [2.92, 6.05, 6.11], [10.13, 1.47, 7.74], [3.26, 4.98, 3.48], [8.33, 5.85, 6.4], [3.86, 2.07, 2.89], [9.64, 6.2, 0.9], [10.79, 1.5, 10.58], [7.19, 1.19, 1.61], [10.89, 6.0, 6.43], [2.06, 0.84, 6.85], [10.75, 9.19, 7.97], [9.51, 10.48, 1.01], [1.59, 6.45, 0.01], [5.04, 1.05, 8.03], [8.97, 8.24, 10.05], [8.02, 2.32, 9.6], [0.08, 10.79, 5.62], [8.17, 10.76, 9.51], [5.18, 10.15, 2.35], [5.98, 7.33, 6.23], [8.25, 4.05, 0.71], [0.79, 10.46, 2.76]], "Sn": [[0.68, 10.71, 0.73], [7.27, 8.9, 5.92], [2.45, 5.51, 1.61], [9.32, 10.55, 7.88], [9.45, 8.3, 1.06], [6.16, 1.1, 6.19], [2.1, 1.06, 3.21], [7.51, 5.42, 10.37], [6.09, 2.65, 9.02], [3.32, 2.3, 7.48], [10.82, 5.57, 10.22], [4.49, 3.55, 4.16], [4.63, 9.45, 4.14], [2.59, 6.98, 4.33], [7.24, 10.26, 2.64], [9.78, 4.46, 2.06], [7.14, 8.96, 9.72], [7.64, 2.59, 3.09], [9.02, 3.21, 8.05], [1.55, 2.75, 10.5], [10.31, 9.44, 4.18], [1.93, 9.85, 6.14], [9.65, 5.09, 5.1], [4.81, 2.7, 1.15], [4.08, 5.28, 9.73], [0.44, 1.91, 6.09]], "Zr": [[4.11, 10.55, 9.65], [6.4, 5.38, 6.83], [8.82, 1.34, 0.3], [1.79, 8.28, 9.75], [9.68, 7.36, 7.63], [4.34, 7.82, 7.45], [5.08, 8.15, 1.1], [1.64, 5.39, 7.48]]}}, "density": {"method": "The volume that VASP's r²SCAN+rVV10 gave after the learned potential's quench.", "known_error": "It was 4% from the measured density (root mean square) in 45 oxide glasses and dense films.", "g_per_cm3": 6.29}, "thermal_conductivity": {"method": "Calculated by the harmonic theory of Allen and Feldman, in r²SCAN+rVV10 without spin, by our plane-wave PAW DFT code. That relaxed the cell's atoms again at its volume, to 0.003 eV/Å, and found its force constants by perturbation theory, at 500 eV and Γ. They were interpolated to 4×4×4 wavevectors, with the long-ranged forces of the Born charges. A mode's diffusivity sums its couplings to the others by the heat flux, and we gave that sum's delta function a Gaussian's standard deviation of 1.1 meV, which is four spacings of the lower half of the modes. The modes have Bose–Einstein statistics, and the structure is frozen at every temperature. Anharmonicity, the long free paths of sound waves, any electrons' heat and a film's interfaces are left out.", "known_error": "It usually reads low, and it failed its check on films. For about 55 bulk oxide glasses at room temperature, it gave a median 0.8 of the measured value, and 0.65 to 1.1 for eight in ten. About a quarter of those were measured as diffusivities, which we multiplied by our own heat capacities. For 19 oxide and nitride films the median was 0.8 too, but that range was 0.5 to 1.6, and it predicted the changes between one laboratory's films no better than assuming none. In–Zn and In–Ga–Zn oxides read 0.45 to 0.75, and no oxide of Hf or Zr could be checked. Other temperatures are nearly unchecked, and the cold values can be much lower still, as Si₃N₄'s was at 100 K.", "cautions": ["Some of these results are doubtful; see the notes after them."], "at_300_k_w_per_m_k": 0.905, "along_x_y_and_z_at_300_k_w_per_m_k": [0.92, 0.862, 0.931], "by_temperature_w_per_m_k": {"100 K": 0.46, "150 K": 0.629, "200 K": 0.753, "250 K": 0.842, "300 K": 0.905, "400 K": 0.983, "500 K": 1.03, "600 K": 1.05}, "notes_on_the_results": {"cautions": ["In this cell, some interpolated modes away from Γ are imaginary, and are left out."]}}, "dielectric_response": {"method": "Perturbation theory in r²SCAN+rVV10 by our DFT code, on a shifted 2×2×2 mesh, with the ions' part from the harmonic modes at Γ. One soft mode can dominate that part in a cell.", "known_error": "These weren't themselves checked against measurements. In 356 oxide cells both constants were a median 2% above those of a method in VASP, whose static constant erred by about 25% against measured oxides. That one was 1.6 to 1.8 times too high for five of nine films with much La or Zr, and only 0.4 to 0.6 of the four highest measured constants, those of Nb₂O₅, SrTa₂O₆, LaLuO₃ and a bismuth borate.", "electronic_dielectric_constant": 4.38, "static_dielectric_constant": 20.6, "mean_born_charges_e": {"O": -2.18, "Sn": 4.16, "Zr": 5.01}}, "notes_on_the_results": {"remarks": ["2 of the 6 melts showed Bragg peaks at first, and ended amorphous only when cooled again, faster."]}, "run_times": ["r²SCAN+rVV10 relaxation, perturbation theory with a field and Allen–Feldman sums in our DFT code (102 atoms): 677 s on 16 vCPUs (AMD EPYC)."]}